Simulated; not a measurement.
{"formula": "KIBr", "space_group": "C2/m", "property": "orbital make-up of the electronic states", "method": {"name": "r²SCAN+rVV10, with Löwdin's projections of the states", "program": "our DFT code", "known_error": "In our tests on 61 crystals, our DFT code and VASP agreed within 0.05 eV on a centre and 1 point on a share nine times in ten, but another choice of orbitals often changes a share by 10 to 60% of itself, and typically moves a centre by 0.1 eV, or by 0.3 for an early metal's d and 0.7 for a metal's p."}, "notes": ["Our DFT code projects the states on free atoms' orbitals, made orthogonal by Löwdin's method, and our own script averages over energy, so counts and shares are approximate.", "A shell's centre is the mean energy of the middle 80% of its filled states, over all its element's atoms, and its marks are the means around their 10% and 90% points. Its count includes its share of the bonds, so a formally empty shell has one too.", "Energies are from the valence-band top, and states are counted down to −17 eV. A shell may have gaps between its marks, so its centre is a mean and needn't be a level. Weight in a distant band can pull a mark far out, and the centre too.", "The shares of the highest filled and the lowest empty state are means over any states that are degenerate with them. Those within 0.3 eV can differ, since a flatter band nearby can outweigh that state.", "The rest of the states lies in shells that aren't named, such as most elements' outer s, or in no orbital, as between the atoms. Most metals' empty p shells aren't projected on, so their neighbours' counts and shares take in part of that weight.", "These states are calculated without spin–orbit coupling, which would split Br 4p and I 5p.", "The remaining notes are on the crystal's structure and ground state.", "The gap of a halide in r²SCAN+rVV10 is typically 25 to 35% too narrow, by our tests.", "With spin–orbit coupling a gap in r²SCAN+rVV10 is usually too narrow, so it needn't be nearer the real one than the gap without."], "structure": {"cell": {"a": 22.899, "b": 4.564, "c": 4.573, "beta": 93.54}, "sites": [["K", "4i", 0.168, 0, 0.2194], ["I", "4i", 0.444, 0, 0.1006], ["Br", "4i", 0.3121, 0, 0.2813]], "relaxed_in": "r²SCAN+rVV10", "starting_structure": "a calculated one from the Alexandria database"}, "values": {"filled_shells": {"K 3p": {"electrons_per_atom": 6.0, "centre_eV": -12.41, "lower_mark_eV": -12.5, "upper_mark_eV": -12.3}, "I 5p": {"electrons_per_atom": 5.1, "centre_eV": -1.62, "lower_mark_eV": null, "upper_mark_eV": -0.3}, "Br 4p": {"electrons_per_atom": 5.7, "centre_eV": -1.42, "lower_mark_eV": -2.3, "upper_mark_eV": -0.7}}, "shares_within_0.3_eV_of_the_valence_band_top_percent": {"I 5p": 91, "Br 4p": 9, "the rest": 1}, "shares_within_0.3_eV_of_the_conduction_band_bottom_percent": {"I 5p": 79, "Br 4p": 14, "the rest": 7}, "shares_of_the_highest_filled_state_percent": {"I 5p": 94, "Br 4p": 6}, "shares_of_the_lowest_empty_state_percent": {"I 5p": 74, "Br 4p": 9, "the rest": 17}}, "ground_state": {"method": "r²SCAN+rVV10", "program": "our DFT code", "energy_above_hull_meV_per_atom": 24, "magnetic_order": "none"}, "notes_on_the_results": {"notes": ["Part of I 5p lies far down, among the s bands, which pull its lower mark down to −3.9 eV, so that isn't given as a value.", "The highest energy at which K 3p holds most of the states is −12.21 eV, and the next band begins 1.10 eV above that.", "The remaining notes are on the crystal's structure and ground state.", "The crystal's relaxation began in space group P-1 with 6 atoms in the primitive cell, and ended within 0.03 Å of the higher symmetry of space group C2/m."]}, "run_times": {"this_property": ["Our DFT code, r²SCAN+rVV10 single point with density of states (6 atoms, 108 k-points, 780-point k-mesh for the density of states): 38 s on 16 vCPUs (Intel Xeon)."]}}